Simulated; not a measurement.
{"formula": "Si2ON2", "space_group": "Cmc2_1", "property": "a dopant's or impurity's charge states, levels and formation energy", "of": {"defect": "Ni on Si's site"}, "series": ["Guests on Si's site in Si2ON2 (Cmc2_1)", "Ni on Si's site in different crystals"], "results": {"r²SCAN": {"method": {"name": "r²SCAN supercell at one k-point, searched from several starting structures in PBEsol, corrected for its size, and set against HSE06's band edges, with the energies of the states that are stable or nearly so from a larger supercell of 160 atoms", "program": "VASP 6.6.1 for the supercells and the alignment of the band edges, and our DFT code for the host's permittivities, gap in HSE06 and competing phases, with our own scripts for the search, the relaxations and the size correction", "known_error": "As it's run here, against 45 measured levels of 3d metals on a site (19 in Si or Ge), this method was 0.21 eV off on average, or 17% of the gap (101% at worst), and mostly too high, where guessing mid-gap is 24% off. Any that it didn't find in the gap (8) count as at its edge. That missed our pass mark, since it often mistook the change from one guest to another. As it's run here, 30 levels of 3d metals were 0.19 eV from measured ones on average, or 22% of their mean depth, and mostly too high. Any that it didn't find in the gap (1) count as at its edge. The tests of the method as it's run here weren't blind: the calculation, and our rules for which values count, were refined after results on those cases had been seen, though nothing was fitted to them. With earlier builds and no larger supercell, a blind test passed our mark on 28 levels of Ti to Cu, nearly all in tetrahedral semiconductors, whose depths were 0.18 eV from measured ones on average (21% of the mean depth), though both in gaps of over 3.5 eV were 0.8 eV too high. Formation energies were checked only for 8 interstitial 3d metals in Si, and were 0.43 eV (16%) from measured ones on average, and mostly too low.", "formation_energies": "They are VASP's, all lowered by 0.13 eV, which is our DFT code's difference from it on single points at a charge of −1, each with its own elements. That is because VASP's PAW files here are lighter."}, "values": {"host_band_gap_in_HSE06_eV": 6.62, "stable_charges": [1, 0, -1, -2, -3], "further_charges_may_be_stable": true, "transition_levels": [{"charges": "+1/0", "above_valence_band_eV": 0.66, "below_conduction_band_eV": 5.96}, {"charges": "0/-1", "above_valence_band_eV": 1.55, "below_conduction_band_eV": 5.06}, {"charges": "-1/-2", "above_valence_band_eV": 3.78, "below_conduction_band_eV": 2.84}, {"charges": "-2/-3", "above_valence_band_eV": 6.49, "below_conduction_band_eV": 0.12}], "formation_energy_with_fermi_level_at_valence_band_top_eV": {"+2": 5.38, "+1": 4.91, "0": 5.57, "-1": 7.12, "-2": 10.9, "-3": 17.39}, "formation_energy_with_fermi_level_in_mid_gap_eV": 3.81, "growth_for_these_energies": {"favours_the_defect": "most", "chemical_potentials_from_elements_at_0_K_eV": {"Ni": -0.02, "Si": -1.69}, "in_equilibrium_with": ["N₂ gas at 1000 K and 1 bar", "solid Ni₃Si from the Materials Project", "solid SiO₂ from the Materials Project"]}, "unpaired_electrons": {"+1": null, "0": null, "-1": 3, "-2": 2, "-3": 1}, "capture_of_a_carrier": {"charge_before": -2, "captures": "hole", "zero_phonon_line_eV": 3.78, "relaxation_energy_eV": 0.81, "mean_phonon_energy_meV": 88, "huang_rhys_factor": 9.1, "classical_barrier_to_nonradiative_capture_eV": 2.74, "emission_peak_if_radiative_eV": 2.97, "emission_width_at_300_K_eV": 0.65}}, "bader_charges": {"method": "Bader's partition of r²SCAN's density in our DFT code, on VASP's structures and spins, in units of e. They are usually much smaller than formal charges.", "by_the_cell's_charge": {"+1": {"guest": 1.39, "atom_that_it_replaces": 3.26, "nearest_neighbours": [{"element": "O", "count": 1, "mean_charge": -1.36, "in_the_perfect_crystal": -1.7}, {"element": "N", "count": 3, "mean_charge": -1.75, "in_the_perfect_crystal": -2.41}]}, "0": {"guest": 1.4, "atom_that_it_replaces": 3.26, "nearest_neighbours": [{"element": "O", "count": 1, "mean_charge": -1.4, "in_the_perfect_crystal": -1.7}, {"element": "N", "count": 3, "mean_charge": -1.94, "in_the_perfect_crystal": -2.41}]}, "−1": {"guest": 1.38, "atom_that_it_replaces": 3.26, "nearest_neighbours": [{"element": "O", "count": 1, "mean_charge": -1.44, "in_the_perfect_crystal": -1.7}, {"element": "N", "count": 3, "mean_charge": -2.13, "in_the_perfect_crystal": -2.41}]}, "−2": {"guest": 1.16, "atom_that_it_replaces": 3.26, "nearest_neighbours": [{"element": "O", "count": 1, "mean_charge": -1.55, "in_the_perfect_crystal": -1.7}, {"element": "N", "count": 3, "mean_charge": -2.26, "in_the_perfect_crystal": -2.41}]}, "−3": {"guest": 0.74, "atom_that_it_replaces": 3.26, "nearest_neighbours": [{"element": "O", "count": 1, "mean_charge": -1.53, "in_the_perfect_crystal": -1.7}, {"element": "N", "count": 3, "mean_charge": -2.29, "in_the_perfect_crystal": -2.41}]}}}, "second_code": {"method": "Our DFT code repeated the stable states in r²SCAN as single points on VASP's structures and spins, with its own PAW files and its own energies of the elements. It then searched each for a lower electronic state, with the spin free and the atoms held. The structures, the band edges, any change in a larger supercell and any hydrogen-like estimate are taken from the first calculation, so those aren't checked.", "levels_above_valence_band": {"(+1/0)": {"VASP_eV": 0.66, "dft_eV": 0.64, "difference_as_percent_of_the_gap": -0.2}, "(0/−1)": {"VASP_eV": 1.55, "dft_eV": 1.54, "difference_as_percent_of_the_gap": -0.2}, "(−1/−2)": {"VASP_eV": 3.78, "dft_eV": 3.77, "difference_as_percent_of_the_gap": -0.1}, "(−2/−3)": {"VASP_eV": 6.49, "dft_eV": 6.52, "difference_as_percent_of_the_gap": 0.5}}, "formation_energy_from_the_elements_in_mid_gap": {"VASP_eV": 5.61, "dft_eV": 5.49, "difference_as_percent": -2.3}, "search_by_charge": {"+1": "It found no state more than 0.05 eV lower.", "0": "It found no state more than 0.05 eV lower.", "−1": "It found no state more than 0.05 eV lower.", "−2": "It found no state more than 0.05 eV lower.", "−3": "It found no state more than 0.05 eV lower."}}}, "HSE06": {"method": {"name": "HSE06 supercell at one k-point, with the atoms relaxed from where r²SCAN left them after a search in PBEsol, and also from where the other hybrid did, and corrected for its size, with r²SCAN's changes of energy in a larger supercell of 160 atoms", "program": "Our DFT code, after the semilocal runs in VASP 6.6.1, with our own scripts for the search, the relaxations and the size correction", "known_error": "As it's run here, against 45 measured levels of 3d metals on a site (19 in Si or Ge), this method was 0.18 eV off on average, or 16% of the gap (101% at worst), where guessing mid-gap is 24% off. Any that it didn't find in the gap (7) count as at its edge. That missed our pass mark, since it often mistook the change from one guest to another. As it's run here, 30 levels of 3d metals were 0.18 eV from measured ones on average, or 21% of their mean depth. Any that it didn't find in the gap (5) count as at its edge. The tests of the method as it's run here weren't blind: the calculation, and our rules for which values count, were refined after results on those cases had been seen, though nothing was fitted to them."}, "values": {"host_band_gap_eV": 6.6, "stable_charges": [1, 0, -1, -2], "transition_levels": [{"charges": "+1/0", "above_valence_band_eV": 0.43, "below_conduction_band_eV": 6.16}, {"charges": "0/-1", "above_valence_band_eV": 1.08, "below_conduction_band_eV": 5.51}, {"charges": "-1/-2", "above_valence_band_eV": 3.37, "below_conduction_band_eV": 3.23}], "capture_of_a_carrier": {"charge_before": -2, "captures": "hole", "zero_phonon_line_eV": 3.37, "relaxation_energy_eV": 0.91, "mean_phonon_energy_meV": 93, "huang_rhys_factor": 9.8, "classical_barrier_to_nonradiative_capture_eV": 1.66, "emission_peak_if_radiative_eV": 2.46, "emission_width_at_300_K_eV": 0.71}}}, "DD-RSH-CAM": {"method": {"name": "DD-RSH-CAM supercell at one k-point, with the atoms relaxed from where r²SCAN left them after a search in PBEsol, and also from where the other hybrid did, and corrected for its size, with r²SCAN's changes of energy in a larger supercell of 160 atoms", "program": "Our DFT code, after the semilocal runs in VASP 6.6.1, with our own scripts for the search, the relaxations and the size correction", "known_error": "As it's run here, against 42 measured levels of 3d metals on a site (19 in Si or Ge), this method was 0.23 eV off on average, or 19% of the gap (89% at worst), where guessing mid-gap is 24% off. Any that it didn't find in the gap (7) count as at its edge. That missed our pass mark, since it often mistook the change from one guest to another. It gave no value for 3 more. As it's run here, 27 levels of 3d metals were 0.44 eV from measured ones on average, or 51% of their mean depth. We count that as a miss. Any that it didn't find in the gap (7) count as at its edge. It gave no value for 3 more, which may be the harder ones. The tests of the method as it's run here weren't blind: the calculation, and our rules for which values count, were refined after results on those cases had been seen, though nothing was fitted to them."}, "values": {"host_band_gap_eV": 8.13, "stable_charges": [1, 0, -1, -2], "further_charges_may_be_stable": true, "transition_levels": [{"charges": "+1/0", "above_valence_band_eV": 1.39, "below_conduction_band_eV": 6.73}, {"charges": "0/-1", "above_valence_band_eV": 1.99, "below_conduction_band_eV": 6.14}, {"charges": "-1/-2", "above_valence_band_eV": 4.1, "below_conduction_band_eV": 4.03}], "capture_of_a_carrier": {"charge_before": -2, "captures": "hole", "zero_phonon_line_eV": 4.1, "relaxation_energy_eV": 1.11, "mean_phonon_energy_meV": 100, "huang_rhys_factor": 11.1, "classical_barrier_to_nonradiative_capture_eV": 2.02, "emission_peak_if_radiative_eV": 2.99, "emission_width_at_300_K_eV": 0.8}}}}, "agreement": "The functionals r²SCAN, HSE06 and DD-RSH-CAM agree that this defect can turn positive (a donor level) or negative (an acceptor level), but not on its charges: in r²SCAN it is stable at a charge of +1, 0, −1, −2 and −3; in HSE06 and DD-RSH-CAM at +1, 0, −1 and −2. A level counts here however deep it is, and needn't dope the crystal. Further charges may be stable in r²SCAN and DD-RSH-CAM. Of the levels that can be compared, (+1/0) differs most: r²SCAN, HSE06 and DD-RSH-CAM put it 10%, 7% and 17% of the way up their gaps, and differ by 10% of the gap. These results aren't independent: the hybrids start from r²SCAN's structures and spins, or from each other's, and try no other charge, and r²SCAN takes HSE06's band edges. At a charge of +2 their spins differ, with a net moment of 0 μB in r²SCAN, 4 μB in HSE06 and 4 μB in DD-RSH-CAM.", "formation_energy_from_the_elements_in_mid_gap": {"about": "The guest comes from its element at 0 K, and any atom that it replaces returns to its own, so no compound limits their chemical potentials. The Fermi level is in the middle of HSE06's gap, and each method has its own lowest charge there. The elements have r²SCAN's structures and magnetic orders in each method, but for weak moments and moves worth under 0.05 eV, and any change that r²SCAN found in a larger supercell is added in each. Unless it's noted otherwise, the r²SCAN and rev-vdW-DF2 values are VASP's, shifted by our DFT code's difference from it on single points in r²SCAN. The HSE06 value comes from the same code and supercells as its levels, with no dispersion forces. The rev-vdW-DF2 value comes from single points in VASP on r²SCAN's structures and spins, at each charge within 0.5 eV of the lowest in r²SCAN. HSE06's and rev-vdW-DF2's formation energies haven't been checked against measurements. HSE06's value rests on elemental Ni, and a hybrid is poorly suited to a magnetic metal.", "r²SCAN": {"program": "VASP, shifted towards our DFT code", "charge": -1, "energy_eV": 5.49}, "HSE06": {"program": "our DFT code", "charge": -1, "energy_eV": 5.05, "by_charge_with_fermi_level_at_valence_band_top_eV": {"+1": 6.83, "0": 7.26, "−1": 8.35, "−2": 11.71}}, "rev-vdW-DF2": {"program": "VASP, shifted towards our DFT code", "charge": -1, "energy_eV": 5.68}, "agreement": {"on_the_sign": "they agree", "spread_eV": 0.63, "spread_as_percent_of_the_mean_size": 12}}, "explaining_quantities": {"about": "These are for the first supercell, and the charges that came out stable, except those whose energy is only an estimate. Each functional relaxes from the last one's structure, and stops once it's predicted to gain under 8 meV more (16 in r²SCAN, after its first step), so distances may be a few hundredths of an Å off its own minimum, or still the last one's. One k-point can split bonds that should be equal, by as much as 6% for a soft centre in a narrow gap, and so a splitting of that size doesn't show a real distortion. A guest's move off its site may be false too. Orbitals are Kohn–Sham ones at the supercell's one k-point, which misses the band edges, and count from that functional's own valence-band top with no correction for the cell's charge, so they aren't transition levels. The nearest atoms needn't all be bonded.", "host_band_edges_on_r²SCAN's_structure_with_the_mean_potentials_aligned": {"r²SCAN": {"valence_band_top_eV": 0.0, "conduction_band_bottom_eV": 5.63}, "HSE06": {"valence_band_top_eV": -0.72, "conduction_band_bottom_eV": 5.9}}, "host_static_permittivity_in_r²SCAN_principal_values": [5.4, 6.1, 6.5], "r²SCAN": {"moments_and_shares": "within VASP's atomic spheres", "nearest_atoms_of_the_replaced_atom_Å": {"O": [1.62], "N": [1.72, 1.72, 1.73]}, "by_charge": {"+1": {"is_settled": false, "nearest_atoms_Å": {"O": [1.76], "N": [1.84, 1.86, 1.86]}, "guest_off_its_site_Å": 0.07, "largest_move_of_a_host_atom_Å": 0.25, "the_cell's_moment_μB": 5, "moment_on_the_guest_μB": 1.9, "highest_filled_orbital": {"eV": -0.16, "percent_on_the_guest": 3}, "lowest_empty_orbital": {"eV": 0.29, "percent_on_the_guest": 18}}, "0": {"is_settled": false, "nearest_atoms_Å": {"O": [1.78], "N": [1.84, 1.85, 1.86]}, "guest_off_its_site_Å": 0.07, "largest_move_of_a_host_atom_Å": 0.29, "the_cell's_moment_μB": 4, "moment_on_the_guest_μB": 1.93, "highest_filled_orbital": {"eV": 0.17, "percent_on_the_guest": 20}, "lowest_empty_orbital": {"eV": 0.58, "percent_on_the_guest": 40}}, "-1": {"nearest_atoms_Å": {"O": [1.79], "N": [1.87, 1.87, 1.89]}, "guest_off_its_site_Å": 0.09, "largest_move_of_a_host_atom_Å": 0.35, "the_cell's_moment_μB": 3, "moment_on_the_guest_μB": 1.88, "highest_filled_orbital": {"eV": 0.65, "percent_on_the_guest": 43}, "lowest_empty_orbital": {"eV": 2.31, "percent_on_the_guest": 71}}, "-2": {"nearest_atoms_Å": {"O": [1.87], "N": [1.91, 1.95, 1.96]}, "guest_off_its_site_Å": 0.21, "largest_move_of_a_host_atom_Å": 0.57, "the_cell's_moment_μB": 2, "moment_on_the_guest_μB": 1.59, "highest_filled_orbital": {"eV": 2.4, "percent_on_the_guest": 77}, "lowest_empty_orbital": {"eV": 4.27, "percent_on_the_guest": 88}}, "-3": {"nearest_atoms_Å": {"O": [1.87], "N": [1.94, 2.02, 2.18]}, "guest_off_its_site_Å": 0.54, "largest_move_of_a_host_atom_Å": 1.0, "the_cell's_moment_μB": 1, "moment_on_the_guest_μB": 1.01, "highest_filled_orbital": {"eV": 3.43, "percent_on_the_guest": 76}, "lowest_empty_orbital": {"eV": 4.95, "percent_on_the_guest": 84}}}}, "HSE06": {"moments_and_shares": "Hirshfeld's and Voronoi's, in our DFT code", "nearest_atoms_of_the_replaced_atom_Å": {"O": [1.62], "N": [1.72, 1.72, 1.73]}, "by_charge": {"+1": {"nearest_atoms_Å": {"O": [1.74], "N": [1.84, 1.87, 1.88]}, "guest_off_its_site_Å": 0.11, "largest_move_of_a_host_atom_Å": 0.28, "the_cell's_moment_μB": 5, "moment_on_the_guest_μB": 2.03, "highest_filled_orbital": {"eV": -0.19, "percent_on_the_guest": 0}, "lowest_empty_orbital": {"eV": 1.3, "percent_on_the_guest": 6}}, "0": {"nearest_atoms_Å": {"O": [1.77], "N": [1.83, 1.85, 1.89]}, "guest_off_its_site_Å": 0.11, "largest_move_of_a_host_atom_Å": 0.29, "the_cell's_moment_μB": 4, "moment_on_the_guest_μB": 2.06, "highest_filled_orbital": {"eV": 0.17, "percent_on_the_guest": 5}, "lowest_empty_orbital": {"eV": 1.54, "percent_on_the_guest": 11}}, "-1": {"nearest_atoms_Å": {"O": [1.78], "N": [1.86, 1.87, 1.88]}, "guest_off_its_site_Å": 0.1, "largest_move_of_a_host_atom_Å": 0.33, "the_cell's_moment_μB": 3, "moment_on_the_guest_μB": 2.05, "highest_filled_orbital": {"eV": 0.35, "percent_on_the_guest": 10}, "lowest_empty_orbital": {"eV": 3.65, "percent_on_the_guest": 65}}, "-2": {"nearest_atoms_Å": {"O": [1.87], "N": [1.92, 1.95, 1.96]}, "guest_off_its_site_Å": 0.2, "largest_move_of_a_host_atom_Å": 0.55, "the_cell's_moment_μB": 2, "moment_on_the_guest_μB": 1.7, "highest_filled_orbital": {"eV": 1.68, "percent_on_the_guest": 51}, "lowest_empty_orbital": {"eV": 6.06, "percent_on_the_guest": 75}}}}, "DD-RSH-CAM": {"moments_and_shares": "Hirshfeld's and Voronoi's, in our DFT code", "nearest_atoms_of_the_replaced_atom_Å": {"O": [1.61], "N": [1.72, 1.72, 1.73]}, "by_charge": {"+2": {"is_settled": false, "nearest_atoms_Å": {"O": [1.83], "N": [1.93, 1.93, 1.96]}, "guest_off_its_site_Å": 0.27, "largest_move_of_a_host_atom_Å": 0.58, "the_cell's_moment_μB": 4, "moment_on_the_guest_μB": 1.98, "highest_filled_orbital": {"eV": -0.26, "percent_on_the_guest": 0}, "lowest_empty_orbital": {"eV": 3.42, "percent_on_the_guest": 2}}, "+1": {"nearest_atoms_Å": {"O": [1.78], "N": [1.92, 1.92, 1.95]}, "guest_off_its_site_Å": 0.2, "largest_move_of_a_host_atom_Å": 0.44, "the_cell's_moment_μB": 5, "moment_on_the_guest_μB": 2.02, "highest_filled_orbital": {"eV": -0.17, "percent_on_the_guest": 3}, "lowest_empty_orbital": {"eV": 3.73, "percent_on_the_guest": 3}}, "0": {"nearest_atoms_Å": {"O": [1.75], "N": [1.82, 1.85, 1.94]}, "guest_off_its_site_Å": 0.13, "largest_move_of_a_host_atom_Å": 0.29, "the_cell's_moment_μB": 4, "moment_on_the_guest_μB": 2.38, "highest_filled_orbital": {"eV": 0.11, "percent_on_the_guest": 2}, "lowest_empty_orbital": {"eV": 3.5, "percent_on_the_guest": 6}}, "-1": {"nearest_atoms_Å": {"O": [1.77], "N": [1.86, 1.86, 1.87]}, "guest_off_its_site_Å": 0.08, "largest_move_of_a_host_atom_Å": 0.31, "the_cell's_moment_μB": 3, "moment_on_the_guest_μB": 2.39, "highest_filled_orbital": {"eV": 0.25, "percent_on_the_guest": 2}, "lowest_empty_orbital": {"eV": 6.53, "percent_on_the_guest": 69}}, "-2": {"nearest_atoms_Å": {"O": [1.87], "N": [1.94, 1.96, 1.97]}, "guest_off_its_site_Å": 0.19, "largest_move_of_a_host_atom_Å": 0.55, "the_cell's_moment_μB": 2, "moment_on_the_guest_μB": 1.84, "highest_filled_orbital": {"eV": 0.96, "percent_on_the_guest": 21}, "lowest_empty_orbital": {"eV": 8.75, "percent_on_the_guest": 2}}}}}, "structure": {"host": {"relaxed_in": "r²SCAN", "relaxed_by": "our DFT code", "cell": {"a": 8.885, "b": 5.501, "c": 4.856}, "sites": [["Si", "8b", 0.1768, 0.1507, 0], ["O", "4a", 0, 0.2111, 0.0515], ["N", "8b", 0.2182, 0.1241, 0.6551]], "starting_structure": "a measured one from the Crystallography Open Database"}, "defect_in_r²SCAN": {"supercell_vectors_Å": [[8.885, -5.501, 0.0], [-8.885, -5.501, 0.0], [0.0, -5.501, -9.712]], "the_16_nearest_atoms_from_the_guest_by_charge_Å": {"+1, not settled": [["O", -1.67, 0.49, 0.3], ["N", 0.51, -0.23, -1.75], ["N", 1.1, 1.25, 0.82], ["N", 0.47, -1.61, 0.81], ["Si", 0.05, -1.7, 2.48], ["Si", 0.04, -1.74, -2.46], ["Si", 1.41, 1.08, -2.45], ["Si", 1.41, 1.05, 2.51], ["Si", 1.39, 2.76, -0.01], ["Si", 1.38, -2.85, -0.01], ["Si", -3.18, 0.0, 0.02], ["N", 0.98, 2.55, -1.66], ["N", 0.45, -0.19, 3.2], ["O", -1.52, -1.97, -2.15], ["N", 0.95, -2.96, -1.66], ["O", -1.52, -2.0, 2.65]], "0, not settled": [["O", -1.67, 0.5, 0.34], ["N", 0.46, -0.22, -1.77], ["N", 1.13, 1.24, 0.78], ["N", 0.39, -1.65, 0.76], ["Si", 0.03, -1.71, 2.43], ["Si", 1.39, 1.04, 2.44], ["Si", 1.37, 1.06, -2.46], ["Si", 0.04, -1.75, -2.47], ["Si", 1.39, 2.72, -0.02], ["Si", 1.35, -2.82, -0.01], ["Si", -3.16, -0.01, 0.01], ["N", 0.44, -0.2, 3.17], ["N", 0.98, 2.55, -1.69], ["O", -1.53, -2.02, -2.2], ["N", 0.97, -2.96, -1.69], ["O", -1.54, -2.0, 2.7]], "-1": [["O", -1.67, 0.54, 0.37], ["N", 1.2, 1.21, 0.77], ["N", 0.45, -0.22, -1.81], ["N", 0.36, -1.69, 0.76], ["Si", 0.06, -1.72, 2.41], ["Si", 1.38, 1.02, -2.44], ["Si", 1.43, 1.02, 2.42], ["Si", 0.08, -1.73, -2.45], ["Si", 1.42, 2.69, -0.01], ["Si", 1.33, -2.82, -0.01], ["Si", -3.13, 0.0, 0.02], ["N", 1.01, 2.54, -1.69], ["N", 0.48, -0.22, 3.17], ["O", -1.5, -2.07, -2.22], ["N", 0.98, -2.98, -1.69], ["O", -1.51, -1.99, 2.75]], "-2": [["O", -1.62, 0.56, 0.74], ["N", 0.62, -0.23, -1.8], ["N", 0.4, -1.72, 0.82], ["N", 1.3, 1.2, 0.82], ["Si", 0.23, -1.71, -2.4], ["Si", 0.15, -1.7, 2.45], ["Si", 1.51, 1.02, -2.39], ["Si", -3.01, 0.06, 0.18], ["Si", 1.53, 1.02, 2.45], ["Si", 1.52, 2.66, 0.06], ["Si", 1.42, -2.79, 0.07], ["N", 1.13, 2.54, -1.63], ["O", -1.36, -2.05, -2.16], ["N", 0.61, -0.22, 3.24], ["N", 1.12, -2.98, -1.63], ["N", -3.27, -0.14, -1.54]], "-3": [["O", -1.28, 0.53, 1.26], ["N", 0.79, -0.19, -1.76], ["N", 0.74, -1.69, 0.82], ["N", 1.63, 1.2, 0.82], ["Si", -2.38, -0.02, 0.2], ["Si", 0.52, -1.7, -2.36], ["Si", 0.49, -1.69, 2.45], ["Si", 1.78, 1.01, -2.34], ["Si", 1.85, 1.02, 2.44], ["Si", 1.87, 2.65, 0.09], ["Si", 1.75, -2.78, 0.09], ["O", -1.04, -2.17, -2.24], ["N", -2.92, -0.2, -1.55], ["N", 1.48, 2.56, -1.61], ["N", 0.96, -0.22, 3.26], ["N", -2.93, -1.58, 0.86]]}}}, "notes": {"on all the methods": ["Charges from +2 to −4 were calculated, in a supercell of 80 atoms whose images lie 10.4 Å apart. There, at one mean-value k-point, away from Γ, VASP relaxed 110 defect structures with PBEsol, and then, with r²SCAN, the best at each charge that the defect held. A relaxation stops, often at its first step in the second functional, once it is predicted to gain under 4 meV more in the first or 8 meV in the second (16 after its first step), and that gain is counted. One that runs out of steps may have up to 50 meV left. The size correction (after Kumagai and Oba) uses a static permittivity of 5.4 to 6.5 by axis. Of the structures in PBEsol, 48 began from random distortions, at charges of +2, +1, 0, −1, −2 and −3. Where PBEsol left other forms near the best there, the lowest few were relaxed in r²SCAN too. Last, six in PBEsol began from the best structure of a nearby charge. That stage found no clearly lower state that is counted.", "Only the nearest neighbours are listed, so longer bonds may be left out.", "Every value leaves out spin–orbit coupling, which in r²SCAN hardly changes the host's gap.", "The host was relaxed with its symmetry kept. On a coarser k-mesh that both codes took, VASP's gap with the supercell's PAW files differs from our DFT code's in HSE06 by +0.005 eV (+0.1%), and in DD-RSH-CAM by +0.015 eV (+0.2%).", "DD-RSH-CAM's share of exact exchange comes from the electronic permittivity in r²SCAN, and wasn't made self-consistent. Fitted to the screening in the random-phase approximation on r²SCAN's bands, its inverse range is 1.41 Å⁻¹.", "The search can still miss a lower structure. In 91 settled defects of a random sample, twelve further random starting structures at each charge that they held lowered the least energy at some Fermi level by over 0.1 eV in 11, in r²SCAN's first supercell. The median of those falls was 0.4 eV (17% of the gap), and the largest 1.9 eV. Counting unstable charges too, 27 of 424 states fell by over 0.1 eV. This record's values include no such further random structures.", "To scale any error here, 0.1 eV is 1.5% of this crystal's gap in HSE06. The tests and other runs of ours that the methods' notes cite mostly used earlier builds of the programs."], "on r²SCAN": ["Aligned by the mean electrostatic potential, HSE06's valence-band top lies 0.72 eV below r²SCAN's, and its conduction-band bottom 0.27 eV above r²SCAN's, whose gap is 5.63 eV with the supercell's settings. Unless it is said below, a deep level stays put while those edges move, so its depth changes by that edge's shift.", "With r²SCAN, VASP also relaxed the states that are stable or nearly so in a larger supercell, of 160 atoms whose images lie 13.2 Å apart, and corrected them likewise. That changed their energies by −0.06 eV at +1, −0.04 eV at 0, −0.06 eV at −1, −0.14 eV at −2 and −0.16 eV at −3. The results include those changes, while the structures and the relaxation that follows a capture are the first cell's. Any other charge takes the change of the nearest one that was repeated. Counting from the valence-band top, the first cell alone gave (+1/0) at 0.63 eV; (0/−1) at 1.58 eV; (−1/−2) at 3.86 eV; (−2/−3) at 6.51 eV.", "At a charge of −2, with two unpaired electrons and 87% of the atoms' spin on one Ni, it has 1 O at 1.87 Å and 3 N at 1.91 to 1.96 Å, where Si had 1 O at 1.62 Å and 3 N at 1.72 Å. At a charge of −3, with one unpaired electron and 88% of the atoms' spin on one Ni, it has 1 O at 1.87 Å and 3 N at 1.94 to 2.18 Å, where Si had 1 O at 1.62 Å and 3 N at 1.72 Å, and lies 0.5 Å off the site, and one O atom has moved 1.0 Å away from the defect's site. At a charge of −1, with three unpaired electrons and 71% of the atoms' spin on one Ni, it has 1 O at 1.79 Å and 3 N at 1.88 Å, where Si had 1 O at 1.62 Å and 3 N at 1.72 Å. At a charge of 0, with four unpaired electrons and 56% of the atoms' spin on one Ni, it has 1 O at 1.78 Å and 3 N at 1.85 Å, where Si had 1 O at 1.62 Å and 3 N at 1.72 Å. At a charge of +1, with five unpaired electrons and 45% of the atoms' spin on one Ni, it has 1 O at 1.76 Å and 3 N at 1.84 to 1.86 Å, where Si had 1 O at 1.62 Å and 3 N at 1.72 Å.", "At a charge of −2 the defect can capture a hole from the valence-band top, which frees 3.78 eV. The atoms then move, by 2.2 amu^½ Å in mass-weighted distance, and give 0.81 eV to phonons, so the emission peaks at 2.97 eV. Of that relaxation, 0.28 eV is the correction for the cell's size, mostly for the ions' polarisation beyond it. The motion and its forces are only those within the cell. By the forces that set off that motion, the phonons' mean energy is 88 meV, and so the Huang–Rhys factor is 9.1. That makes the band 0.63 eV wide at half its height in the cold, and 0.65 eV at 300 K. The two states' parabolas cross 2.7 eV up, which is the classical barrier to capture without light. Any error in HSE06's gap passes into these energies. Stiff modes rule the phonons' mean energy, so the Huang–Rhys factor is a lower bound. This isn't the light of a transition within Ni's own d or f shells, which wasn't calculated. The hole is taken from its band's edge, though by this method it first traps itself in this crystal, by 0.26 eV, which would lower the zero-phonon line by as much. In our tests of an earlier version of this method in GaN, emission peaks were 0.15 to 0.9 eV too low, or 4 to 26% of its gap.", "Where Ni has a partly filled d or f shell, its levels are less sure, since r²SCAN misplaces such a shell. The spin isn't settled, since in the first supercell, with three unpaired electrons the charge of +1 lies only about 0.12 eV higher than with five; and with two unpaired electrons the charge of 0 lies only about 0.06 eV higher than with four. At a charge of +2 a state with two unpaired electrons lay lowest in PBEsol, but had some of its charge in a band. So the one that was kept, with no unpaired electrons, may be an excited state, and that charge more stable than it seems. That near the conduction-band bottom, and at so high a charge, (−2/−3) may not lie in the gap at all, given the error of the correction for the cell's size.", "With the Fermi level at the valence-band top, the formation energy is 25.23 eV at a charge of −4. By these runs that charge is never stable, and in a larger cell the defect may not keep it.", "N₂ and O₂ are taken as no richer than at 1000 K and 1 bar, and all else is at 0 K. With the Fermi level less than 1.17 eV below the conduction-band bottom its energy is below zero, so it would form until it had pushed the Fermi level back.", "At a charge of +2, where it isn't stable, the last carriers may be the band's own, which only so small a cell holds near the defect. The size correction reaches 3.0 eV in the first supercell, so the energy at a charge of −3 is less sure. The level (+1/0) lies inside r²SCAN's own valence band, and would leave the gap if it moved with that edge to HSE06's. The level (−2/−3) lies inside r²SCAN's own conduction band, and would leave the gap if it moved with that edge to HSE06's. By this method, the last electron at a charge of −3 is bound hardly more deeply, if at all, than one that traps itself in the perfect crystal, which gains perhaps 0.17 eV with its self-interaction avoided. So it may belong or pass to the host, and that charge may not be stable. HSE06 often makes so wide a gap too narrow, by a few tenths of an eV or, in the widest, by over 2 eV, so levels may lie further from one edge or both than is given, and one just inside the true gap may be missed. The edges' error also passes into the formation energies of charged states, and of those with a shallow or localised carrier.", "The chemical potentials rest on energies at 0 K in r²SCAN, by our DFT code, of the elements, the host and any competing phases, each relaxed within its symmetry and searched for lower magnetic states in small cells. Those phases were picked from lists of known and predicted crystals by earlier calculations and learned potentials' estimates, so one may have been missed. Unmeasured cells that seem to be only the host with a little of the guest weren't counted."], "on HSE06": ["Our DFT code then relaxed the perfect cell and 13 of the defect's structures in HSE06, on the same lattice. The perfect cell's atoms hardly moved. The valence-band top and the gap of 6.60 eV are HSE06's by our DFT code for the crystal's own cell, whose atoms were relaxed likewise, but on a k-mesh and with its symmetry kept. That narrowed the gap by 0.02 eV.", "At each structure's end our DFT code searched for a lower electronic state, with the net spin free. The atoms were held in that search, so it can miss a state that is lower only once they have moved. For the states that count it found none more than 0.03 eV lower.", "At a charge of +2 the defect was also relaxed from the structure and spin that it has in DD-RSH-CAM, which gave the state that counts, whose gain on relaxing is from there. At a charge of +1 the defect was also relaxed from the structure and spin that it has in DD-RSH-CAM, which gave no clearly lower state that it holds tightly.", "With r²SCAN, VASP also relaxed the states that are stable or nearly so in a larger supercell, of 160 atoms whose images lie 13.2 Å apart, and corrected them likewise. That changed their energies by −0.06 eV at +1, −0.04 eV at 0, −0.06 eV at −1, −0.14 eV at −2 and −0.16 eV at −3. HSE06 wasn't run in that cell, and its energies at those charges are given the same changes. Any other charge takes the change of the nearest one that was repeated.", "As the Fermi level rises through the gap, the defect's charge goes from +1 to 0, then −1, then −2. (+1/0) lies 0.43 eV above the valence-band top and 6.16 eV below the conduction-band bottom. (0/−1) lies 1.08 eV above the valence-band top and 5.51 eV below the conduction-band bottom. (−1/−2) lies 3.37 eV above the valence-band top and 3.23 eV below the conduction-band bottom.", "Counting from the valence-band top, the study from r²SCAN's energies, in HSE06's gap of 6.62 eV on r²SCAN's structure, has (+1/0) at 0.66 eV; (0/−1) at 1.55 eV; (−1/−2) at 3.78 eV; (−2/−3) at 6.49 eV.", "At a charge of −2, with two unpaired electrons and 85% of the atoms' spin on one Ni, it has 1 O at 1.87 Å and 3 N at 1.92 to 1.96 Å, where Si had 1 O at 1.62 Å and 3 N at 1.72 Å. At a charge of −1, with three unpaired electrons and 69% of the atoms' spin on one Ni, it has 1 O at 1.78 Å and 3 N at 1.87 Å, where Si had 1 O at 1.62 Å and 3 N at 1.72 Å. At a charge of 0, with four unpaired electrons and 52% of the atoms' spin on one Ni, it has 1 O at 1.77 Å and 3 N at 1.83 to 1.89 Å, where Si had 1 O at 1.62 Å and 3 N at 1.72 Å. At a charge of +1, with five unpaired electrons and 41% of the atoms' spin on one Ni, it has 1 O at 1.74 Å and 3 N at 1.84 to 1.88 Å, where Si had 1 O at 1.62 Å and 3 N at 1.72 Å.", "The defect's own relaxation in HSE06 gained 0.18 eV at +2, 0.05 eV at +1, 0.07 eV at 0, 0.01 eV at −1, 0.01 eV at −2, 0.04 eV at −3 and 0.04 eV at −4.", "At a charge of −2 the defect can capture a hole from the valence-band top, which frees 3.37 eV. The atoms then move, by 2.1 amu^½ Å in mass-weighted distance, and give 0.91 eV to phonons, so the emission peaks at 2.46 eV. Of that relaxation, 0.29 eV is the correction for the cell's size, mostly for the ions' polarisation beyond it. The motion and its forces are only those within the cell. By the forces that set off that motion, the phonons' mean energy is 93 meV, and so the Huang–Rhys factor is 9.8. That makes the band 0.69 eV wide at half its height in the cold, and 0.71 eV at 300 K. The two states' parabolas cross 1.7 eV up, which is the classical barrier to capture without light. Any error in HSE06's gap passes into these energies. Stiff modes rule the phonons' mean energy, so the Huang–Rhys factor is a lower bound. This isn't the light of a transition within Ni's own d or f shells, which wasn't calculated. This hybrid's light, as it's calculated here, wasn't checked against measurement.", "Where Ni has a partly filled d or f shell, its levels are less sure, since its starting structures and spins come from semilocal functionals, and a hybrid too can misplace such a shell.", "HSE06 often makes so wide a gap too narrow, by a few tenths of an eV or, in the widest, by over 2 eV, so levels may lie further from one edge or both than is given, and one just inside the true gap may be missed.", "The search can miss holes that are trapped on separate anions, and the hybrid was given a further start for them only where its notes say so, on one choice of atoms. So a state with several holes may lie lower than any here, by some tenths of an eV or more, which would move or add levels on the valence band's side."], "on DD-RSH-CAM": ["Our DFT code then relaxed the perfect cell and twelve of the defect's structures in DD-RSH-CAM, on the same lattice. The perfect cell's atoms moved by up to 0.09 Å, which gained 0.27 eV, and the defect's structures were given the same moves beforehand. The valence-band top and the gap of 8.13 eV are DD-RSH-CAM's by our DFT code for the crystal's own cell, whose atoms were relaxed likewise, but on a k-mesh and with its symmetry kept. That narrowed the gap by 0.09 eV. DD-RSH-CAM's share of exact exchange falls from 100% at short range to 31% at long range, which is the inverse of the crystal's electronic permittivity, and is half way between at 0.3 Å.", "At a charge of +2 the last holes include some on the host's atoms, up to 4.2 Å from the guest. Their level of 0.66 eV is hardly deeper, if at all, than that of a hole in the perfect crystal, which we estimate at 0.81 eV. So that charge isn't counted. Whether a charge more positive than +1 is stable isn't known.", "At each structure's end our DFT code searched for a lower electronic state, with the net spin free. The atoms were held in that search, so it can miss a state that is lower only once they have moved. At a charge of +2 the state that counts is that search's, with four unpaired electrons, and lies 5.51 eV below the state with no net spin from which the search began, which is part of its gain on relaxing. At a charge of −4 the state that counts is that search's, with opposed moments and no net spin, and lies 0.16 eV below the state with no net spin from which the search began, which is part of its gain on relaxing.", "At a charge of +1 the defect was also relaxed from the structure and spin that it has in HSE06, which gave no clearly lower state that it holds tightly.", "With r²SCAN, VASP also relaxed the states that are stable or nearly so in a larger supercell, of 160 atoms whose images lie 13.2 Å apart, and corrected them likewise. That changed their energies by −0.06 eV at +1, −0.04 eV at 0, −0.06 eV at −1, −0.14 eV at −2 and −0.16 eV at −3. DD-RSH-CAM wasn't run in that cell, and its energies at those charges are given the same changes. Any other charge takes the change of the nearest one that was repeated.", "As the Fermi level rises through the gap, the defect's charge seems to go from +2 to +1, then 0, then −1, then −2. (+2/+1) isn't settled, and came out 0.66 eV above the valence-band top and 7.47 eV below the conduction-band bottom. (+1/0) lies 1.39 eV above the valence-band top and 6.73 eV below the conduction-band bottom. (0/−1) lies 1.99 eV above the valence-band top and 6.14 eV below the conduction-band bottom. (−1/−2) lies 4.10 eV above the valence-band top and 4.03 eV below the conduction-band bottom.", "Counting from the valence-band top, the study from r²SCAN's energies, in HSE06's gap of 6.6 eV, has (+1/0) at 0.66 eV; (0/−1) at 1.55 eV; (−1/−2) at 3.78 eV; (−2/−3) at 6.49 eV. That puts (+1/0) 5.96 eV, (0/−1) 5.06 eV, (−1/−2) 2.84 eV and (−2/−3) 0.12 eV below HSE06's conduction-band bottom.", "At a charge of −2, with two unpaired electrons and 92% of the atoms' spin on one Ni, it has 1 O at 1.87 Å and 3 N at 1.94 to 1.97 Å, where Si had 1 O at 1.61 Å and 3 N at 1.72 Å. At a charge of −1, with three unpaired electrons and 80% of the atoms' spin on one Ni, it has 1 O at 1.77 Å and 3 N at 1.86 Å, where Si had 1 O at 1.61 Å and 3 N at 1.72 Å. At a charge of 0, with four unpaired electrons and 60% of the atoms' spin on one Ni, it has 1 O at 1.75 Å and 3 N at 1.82 to 1.94 Å, where Si had 1 O at 1.61 Å and 3 N at 1.72 Å. At a charge of +1, with five unpaired electrons and 40% of the atoms' spin on one Ni, it has 1 O at 1.78 Å and 3 N at 1.92 to 1.95 Å, where Si had 1 O at 1.61 Å and 3 N at 1.72 Å. At a charge of +2, with four unpaired electrons and 34% of the atoms' spin on one Ni, it has 1 O at 1.83 Å and 3 N at 1.93 to 1.96 Å, where Si had 1 O at 1.61 Å and 3 N at 1.72 Å, and lies 0.3 Å off the site.", "The defect's own relaxation in DD-RSH-CAM gained 5.69 eV at +2, 0.25 eV at +1, 0.30 eV at 0, 0.03 eV at −1, 0.08 eV at −2, 0.20 eV at −3 and 0.68 eV at −4.", "At a charge of −2 the defect can capture a hole from the valence-band top, which frees 4.10 eV. The atoms then move, by 2.1 amu^½ Å in mass-weighted distance, and give 1.11 eV to phonons, so the emission peaks at 2.99 eV. Of that relaxation, 0.30 eV is the correction for the cell's size, mostly for the ions' polarisation beyond it. The motion and its forces are only those within the cell. By the forces that set off that motion, the phonons' mean energy is 100 meV, and so the Huang–Rhys factor is 11. That makes the band 0.78 eV wide at half its height in the cold, and 0.80 eV at 300 K. The two states' parabolas cross 2.0 eV up, which is the classical barrier to capture without light. Any error in DD-RSH-CAM's gap passes into these energies. Stiff modes rule the phonons' mean energy, so the Huang–Rhys factor is a lower bound. This isn't the light of a transition within Ni's own d or f shells, which wasn't calculated. This hybrid's light, as it's calculated here, wasn't checked against measurement.", "Where Ni has a partly filled d or f shell, its levels are less sure, since its starting structures and spins come from semilocal functionals, and a hybrid too can misplace such a shell.", "In our tests on oxides of Zn, Cd or main-group metals, DD-RSH-CAM's gap was usually wider than the measured one, in nine of them by 0.7 eV on average. So this gap may be too wide, and levels may lie nearer one edge or both than is given.", "The search can miss holes that are trapped on separate anions, and the hybrid was given a further start for them only where its notes say so, on one choice of atoms. So a state with several holes may lie lower than any here, by some tenths of an eV or more, which would move or add levels on the valence band's side."]}, "run_times": ["HSE06 single point, with a search for lower states, in our DFT code (80 atoms): 14 s on one H200.", "HSE06 relaxation, with a search for lower states, in our DFT code, 3 runs (80 atoms): 10 to 51 s each on one H200.", "HSE06 band edges of the host in our DFT code (10 atoms): 11 s on 16 vCPUs (AMD EPYC).", "HSE06 relaxation of the host's own cell in our DFT code (10 atoms): 100 s on 8 vCPUs (Intel Xeon).", "HSE06 band edges of the host in our DFT code (10 atoms): 27 s on 8 vCPUs (Intel Xeon).", "HSE06 relaxation, with a search for lower states, in our DFT code, 11 runs (80 atoms): 553 to 3,000 s each on 8 vCPUs (AMD EPYC, Intel Xeon).", "DD-RSH-CAM single point, with a search for lower states, in our DFT code (80 atoms): 16 s on one H200.", "DD-RSH-CAM relaxation, with a search for lower states, in our DFT code, 10 runs (80 atoms): 15 to 83 s each on one H200.", "DD-RSH-CAM band edges of the host in our DFT code (10 atoms): 16 s on 16 vCPUs (AMD EPYC).", "DD-RSH-CAM relaxation of the host's own cell in our DFT code (10 atoms): 52 s on 8 vCPUs (AMD EPYC).", "DD-RSH-CAM band edges of the host in our DFT code (10 atoms): 79 s on 8 vCPUs (Intel Xeon).", "DD-RSH-CAM relaxation, with a search for lower states, in our DFT code, 3 runs (80 atoms): 1,710 to 2,331 s each on 8 vCPUs (AMD EPYC).", "HSE06 single point, with a search for lower states, in our DFT code (80 atoms): 243 s on 8 vCPUs (AMD EPYC).", "DD-RSH-CAM single point, with a search for lower states, in our DFT code (80 atoms): 623 s on 8 vCPUs (AMD EPYC).", "HSE06 single point of a reference in our DFT code, 2 runs (1 to 2 atoms): 11 to 104 s each on 8 vCPUs (AMD EPYC).", "r²SCAN single point, with a search for lower states, in our DFT code, 6 runs (80 atoms): 29 to 276 s each on 8 vCPUs (AMD EPYC, Intel Xeon).", "r²SCAN single point of a reference in our DFT code, 2 runs (1 to 2 atoms): 3 to 5 s each on 8 vCPUs (AMD EPYC)."]}